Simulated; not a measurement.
{"formula": "EuZnAsF", "space_group": "P4/nmm", "property": "electric field gradients and quadrupole couplings", "method": {"name": "r²SCAN", "program": "dft", "known_error": "In our tests on 74 crystals, none a known magnet or with a U, 83 quadrupole couplings lay typically 10% from the measured ones, but small ones can be far off, and in four salts with nearly degenerate d orbitals Fe's Mössbauer splittings were mostly 1.6 to 3 times too large."}, "notes": ["The gradients are for atoms at rest. Vzz is the tensor's principal value of largest size. A coupling is the size of eQVzz/h, for the isotope's tabulated quadrupole moment Q (Stone, IAEA, INDC(NDS)-0833, 2021).", "Spin–orbit coupling is left out, which can move the gradients at and beside Eu. In our tests it moved some heavy elements' by next to nothing, and Bi's in Bi₂Se₃ by over half.", "We haven't compared a gradient at Eu with measurement, so the known error doesn't cover it.", "The gradients are those of the magnetic state, whose order, uneven filling of the orbitals or slight distortion can give a site a gradient or an asymmetry that the structure's symmetry forbids. Where it makes a site's atoms differ, the largest is given. An NQR line leaves out the hyperfine field of that order, which would split it.", "The remaining notes are on the crystal's structure and ground state.", "r²SCAN can make the volume of a compound of divalent Eu 5% too small.", "r²SCAN puts europium's filled 4f states too high, so the real gap may be much wider than r²SCAN's.", "r²SCAN can choose the wrong magnetic order, or give one to a crystal that really has none."], "caution": "The crystal's structure or ground state is in some doubt; see the notes after the results.", "values": {"sites": {"Eu": {"Vzz_1e21_V_per_m2": 4.49, "asymmetry": 0.01, "isotope": "151Eu", "quadrupole_coupling_size_MHz": 98.0, "highest_NQR_line_MHz": 29.4}, "Zn": {"Vzz_1e21_V_per_m2": -1.05, "asymmetry": 0.01, "isotope": "67Zn", "quadrupole_coupling_size_MHz": 3.09, "highest_NQR_line_MHz": 0.926}, "As": {"Vzz_1e21_V_per_m2": 0.179, "asymmetry": 0.27, "Vzz_axis": "along c", "isotope": "75As", "quadrupole_coupling_size_MHz": 1.35, "highest_NQR_line_MHz": 0.682}, "F": {"Vzz_1e21_V_per_m2": 0.6, "asymmetry": 0.03}}}, "structure": {"origin_choice": 2, "cell": {"a": 4.072, "c": 8.969}, "sites": [["Eu", "2c", 0.25, 0.25, 0.3402], ["Zn", "2a", 0.75, 0.25, 0], ["As", "2c", 0.25, 0.25, 0.8275], ["F", "2b", 0.75, 0.25, 0.5]], "relaxed_in": "r²SCAN", "starting_structure": "a calculated one from the Open Quantum Materials Database"}, "ground_state": {"method": "r²SCAN", "program": "dft", "energy_above_hull_meV_per_atom": 0, "magnetic_order": "antiferromagnetic"}, "notes_on_the_results": {"notes": ["By Löwdin's projections, As's p orbital along the axis of Vzz holds 1.48 electrons, and the two across it 1.46 each on average. These counts move charge from anions to cations, so they compare only between sites with like neighbours, and to about 0.03 electron. In our tests an imbalance of under 0.2 electron followed the gradient poorly.", "The remaining notes are on the crystal's structure and ground state.", "Going by its formulas, the lowest mixture of competing phases holds more trivalent Eu than the crystal does. r²SCAN binds that ion too weakly, and so puts the crystal too low against that mixture."]}, "run_times": {"this_property": ["r²SCAN single point with electric field gradients (16 atoms, 288 k-points, spin-polarised): 57 s on 16 vCPUs (AMD EPYC).", "r²SCAN single point (16 atoms, 288 k-points, spin-polarised): 1.8 min on 16 vCPUs (AMD EPYC).", "Together these used 44 vCPU-minutes."]}}